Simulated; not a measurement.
{"formula": "K3TmV2O8", "space_group": "P-3m1", "property": "orbital make-up of the electronic states", "method": {"name": "r²SCAN, with Löwdin's projections of the states", "program": "our DFT code", "known_error": "In our tests on 61 crystals, our DFT code and VASP agreed within 0.05 eV on a centre and 1 point on a share nine times in ten, but another choice of orbitals often changes a share by 10 to 60% of itself, and typically moves a centre by 0.1 eV, or by 0.3 for an early metal's d and 0.7 for a metal's p."}, "notes": ["Our DFT code projects the states on free atoms' orbitals, made orthogonal by Löwdin's method, and our own script averages over energy, so counts and shares are approximate.", "A shell's centre is the mean energy of the middle 80% of its filled states, over all its element's atoms, and its marks are the means around their 10% and 90% points. Its count includes its share of the bonds, so a formally empty shell has one too.", "What a shell has below the lowest energy that is counted, as in the 2s bands of N, O and F, is left out, so its count can be short.", "Energies are from the valence-band top, and states are counted down to −12 eV, or −17 for K 3p. A shell may have gaps between its marks, so its centre is a mean and needn't be a level. Weight in a distant band can pull a mark far out, and the centre too.", "The shares of the highest filled and the lowest empty state are means over any states that are degenerate with them. Those within 0.3 eV can differ, since a flatter band nearby can outweigh that state.", "The rest of the states lies in shells that aren't named, such as most elements' outer s, or in no orbital, as between the atoms. Most metals' empty p shells aren't projected on, so their neighbours' counts and shares take in part of that weight.", "The d shell of Tm is wide enough to take in part of the neighbours' states, so its weight in the filled states can be too high.", "The remaining notes are on the crystal's structure and ground state.", "Tm is calculated as trivalent, with its 4f electrons held in the core, so their moment and levels are left out. Its PAW file is pslibrary's, regenerated with an added f projector that was set by agreement with VASP.", "Tm's empty 4f level may really lie below the conduction band, and narrow the gap.", "The gap in r²SCAN is usually too narrow, unless a real 4f level lies inside it."], "structure": {"cell": {"a": 5.872, "c": 7.491}, "sites": [["K", "1a", 0, 0, 0], ["K", "2d", "1/3", "2/3", 0.3179], ["Tm", "1b", 0, 0, 0.5], ["V", "2d", "1/3", "2/3", 0.7579], ["O", "2d", "1/3", "2/3", 0.9774], ["O", "6i", 0.1738, 0.8262, 0.6758]], "relaxed_in": "r²SCAN", "starting_structure": "a measured one from the Crystallography Open Database"}, "values": {"filled_shells": {"K 3p": {"electrons_per_atom": 6.0, "centre_eV": -11.37, "lower_mark_eV": -11.5, "upper_mark_eV": -11.3}, "Tm 5d": {"electrons_per_atom": 1.2, "centre_eV": -2.58, "lower_mark_eV": -3.6, "upper_mark_eV": -1.0}, "V 3d": {"electrons_per_atom": 3.0, "centre_eV": -2.78, "lower_mark_eV": -3.4, "upper_mark_eV": -2.1}, "O 2p": {"electrons_per_atom": 4.9, "centre_eV": -1.71, "lower_mark_eV": -3.2, "upper_mark_eV": -0.3}}, "shares_within_0.3_eV_of_the_valence_band_top_percent": {"O 2p": 98, "V 3d": 1, "the rest": 1}, "shares_within_0.3_eV_of_the_conduction_band_bottom_percent": {"V 3d": 66, "O 2p": 19, "Tm 5d": 11, "the rest": 4}, "shares_of_the_highest_filled_state_percent": {"O 2p": 99, "the rest": 1}, "shares_of_the_lowest_empty_state_percent": {"V 3d": 67, "O 2p": 15, "Tm 5d": 14, "the rest": 4}}, "ground_state": {"method": "r²SCAN", "program": "our DFT code", "energy_above_hull_meV_per_atom": 0, "magnetic_order_without_4f_moments": "none"}, "notes_on_the_results": {"notes": ["The highest energy at which K 3p holds most of the states is −11.28 eV, and the next band begins 7.65 eV above that."]}, "run_times": {"this_property": ["Our DFT code, r²SCAN single point with density of states (14 atoms, 100 k-points, 968-point k-mesh for the density of states): 14 s on 16 vCPUs (AMD EPYC)."]}}